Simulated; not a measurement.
{"series": "On fluorinated β-Ga₂O₃(010), with 11.6 F per nm², MCl₄ hands one Cl to one Ga atom, and leaves with one of the surface's halogen atoms", "what_changes": "the central atom M", "about": "These values are gathered from the members' own records, and the series may have further members that aren't given here. A pair of members is compared in the methods that have both. The methods disagree on it if two put it in opposite orders, each by more than any stated margin, and it's otherwise too close to tell if one is within that margin. Signs are counted likewise. A percentage is null where the mean size is within the margin. Agreement between methods doesn't show that they're right.", "quantities": [{"quantity": "the barrier from the lowest earlier minimum on the surface to the saddle, in eV", "methods_and_checks": ["A model of a step in thermal atomic layer etching. Materials and reagents are varied systematically, so this pair needn't be a known or workable etch. A star marks what is bound to the surface. Each gas is the one written molecule, though some would condense or form dimers, as those of Al and Ga do strongly. Plane-wave PAW DFT on slabs in the DFT code, with no zero-point terms. A learned potential proposed the structures, r²SCAN+rVV10 converged them, and any other method is a single point on those. This sort missed our check against the temperatures at which chlorosilanes begin to exchange Cl for F on fluoride powders, which tests only an order. Over 14 cases, the path's highest point over the free reagent in r²SCAN+rVV10 put 16 of 22 like pairs (73%) in the measured order, where the mark was 75% and chance gives 50%. No other reagent or sort of surface was tested. Si(CH₃)₄, which doesn't react, lay above SiCl₄ on 5 of the 5 fluorides that have both values, where the mark was 5 of 6. No single step's measured barrier was found. RPBE has no dispersion term, so can put a state that dispersion binds, as it does a large adsorbed molecule, far too high. The methods' agreement is therefore also counted without it. A search with twice the effort and another seed led DFT to a highest saddle or a product over 0.1 eV lower in 8 of 28 repeated cases (by up to 1.19 eV), and to another sort of outcome in 3. On bare oxides alone, it found a lower one in 4 of 7. "], "members": [{"member": "C", "note": "F* + CCl₄ → Cl* + CFCl₃. C goes to a terminal F that isn't bonded to that Ga atom. On its way CCl₃ is held as a cation, with a Bader charge of +0.9. Once the gas had left, the ligand moved to another atom. It's on the prepared surface, which can rebuild to a lower form. Its own record lists a doubt. Its saddle is very loose, or another motion's.", "r²SCAN+rVV10": 0.44, "HSE06-D3(BJ)": 0.59, "rev-vdW-DF2": 0.41, "RPBE": 0.3, "ωB97M-V": 0.62}, {"member": "Ge", "note": "F* + GeCl₄ → Cl* + GeFCl₃. Ge goes to a terminal F that isn't bonded to that Ga atom. The Ge–F bond forms before the path's start. A rough scan in DFT found no higher saddle on the way into that adduct. In r²SCAN+rVV10 this path's own products lie 0.1 eV above the saddle. Once the gas had left, the ligand moved to another atom. It's on the prepared surface, which can rebuild to a lower form. Its own record lists a doubt.", "r²SCAN+rVV10": 0.53, "HSE06-D3(BJ)": 0.49, "rev-vdW-DF2": 0.47, "RPBE": 0.35, "ωB97M-V": 0.53}, {"member": "Si", "note": "F* + SiCl₄ → Cl* + SiFCl₃. Si goes to a terminal F that isn't bonded to that Ga atom. The Si–F bond forms before the path's start. A rough scan in DFT found no higher saddle on the way into that adduct. Once the gas had left, the ligand moved to another atom. It's on the prepared surface, which can rebuild to a lower form. Its own record lists a doubt.", "r²SCAN+rVV10": 0.41, "HSE06-D3(BJ)": 0.42, "rev-vdW-DF2": 0.38, "RPBE": 0.4, "ωB97M-V": 0.39}, {"member": "Sn", "note": "F* + SnCl₄ → Cl* + SnFCl₃. Sn goes to a bridging F of the same Ga atom. The Sn–F bond is already made at the path's start, and its forming may have a barrier. In r²SCAN+rVV10 this path's own products lie 0.8 eV above the saddle. No path was converged up to one of its minima, so a higher saddle may lie there. It's on the prepared surface, which can rebuild to a lower form. Its own record lists a doubt. It counts from the gas bound at another site.", "r²SCAN+rVV10": 0.62, "HSE06-D3(BJ)": 0.59, "rev-vdW-DF2": 0.64, "RPBE": 0.78, "ωB97M-V": 0.61}, {"member": "Ti", "note": "F* + TiCl₄ → Cl* + TiFCl₃. Ti goes to a bridging F of the same Ga atom. The Ti–F bond is already made at the path's start, and its forming may have a barrier. In r²SCAN+rVV10 this path's own products lie 0.4 eV above the saddle. No path was converged up to one of its minima, so a higher saddle may lie there. It's on the prepared surface, which can rebuild to a lower form. Its own record lists a doubt. Its saddle is very loose, or another motion's.", "r²SCAN+rVV10": 0.53, "HSE06-D3(BJ)": 0.41, "rev-vdW-DF2": 0.49, "RPBE": 0.21, "ωB97M-V": 0.54}], "agreement": {"margin": 0.03, "all methods but RPBE": {"on_each_member's_sign": {"agree": 5, "disagree": 0}, "on_each_pair's_order": {"agree": 4, "disagree": 2, "too_close_to_tell": 4}}, "all methods": {"on_each_member's_sign": {"agree": 5, "disagree": 0}, "on_each_pair's_order": {"agree": 3, "disagree": 5, "too_close_to_tell": 2}}, "HSE06-D3(BJ) against r²SCAN+rVV10": {"on_each_member's_sign": {"agree": 5, "disagree": 0}, "on_each_pair's_order": {"agree": 4, "disagree": 2, "too_close_to_tell": 4}, "mean_difference": -0.006, "mean_absolute_difference_as_percent_of_the_mean_size": 13.8, "mean_absolute_difference_in_changes_between_members_as_percent_of_their_mean_size": 115.7}, "rev-vdW-DF2 against r²SCAN+rVV10": {"on_each_member's_sign": {"agree": 5, "disagree": 0}, "on_each_pair's_order": {"agree": 8, "disagree": 0, "too_close_to_tell": 2}, "mean_difference": -0.028, "mean_absolute_difference_as_percent_of_the_mean_size": 7.1, "mean_absolute_difference_in_changes_between_members_as_percent_of_their_mean_size": 33.3}, "ωB97M-V against r²SCAN+rVV10": {"on_each_member's_sign": {"agree": 5, "disagree": 0}, "on_each_pair's_order": {"agree": 5, "disagree": 2, "too_close_to_tell": 3}, "mean_difference": 0.032, "mean_absolute_difference_as_percent_of_the_mean_size": 8.7, "mean_absolute_difference_in_changes_between_members_as_percent_of_their_mean_size": 82.4}, "RPBE against r²SCAN+rVV10": {"on_each_member's_sign": {"agree": 5, "disagree": 0}, "on_each_pair's_order": {"agree": 5, "disagree": 3, "too_close_to_tell": 2}, "mean_difference": -0.098, "mean_absolute_difference_as_percent_of_the_mean_size": 32.0, "mean_absolute_difference_in_changes_between_members_as_percent_of_their_mean_size": 221.6}}}, {"quantity": "the largest rise on the whole way from the reactants to the products, any desorption included, in eV", "methods_and_checks": ["A model of a step in thermal atomic layer etching. Materials and reagents are varied systematically, so this pair needn't be a known or workable etch. A star marks what is bound to the surface. Each gas is the one written molecule, though some would condense or form dimers, as those of Al and Ga do strongly. Plane-wave PAW DFT on slabs in the DFT code, with no zero-point terms. A learned potential proposed the structures, r²SCAN+rVV10 converged them, and any other method is a single point on those. This sort missed our check against the temperatures at which chlorosilanes begin to exchange Cl for F on fluoride powders, which tests only an order. Over 14 cases, the path's highest point over the free reagent in r²SCAN+rVV10 put 16 of 22 like pairs (73%) in the measured order, where the mark was 75% and chance gives 50%. No other reagent or sort of surface was tested. Si(CH₃)₄, which doesn't react, lay above SiCl₄ on 5 of the 5 fluorides that have both values, where the mark was 5 of 6. No single step's measured barrier was found. RPBE has no dispersion term, so can put a state that dispersion binds, as it does a large adsorbed molecule, far too high. The methods' agreement is therefore also counted without it. A search with twice the effort and another seed led DFT to a highest saddle or a product over 0.1 eV lower in 8 of 28 repeated cases (by up to 1.19 eV), and to another sort of outcome in 3. On bare oxides alone, it found a lower one in 4 of 7. "], "members": [{"member": "C", "note": "F* + CCl₄ → Cl* + CFCl₃. C goes to a terminal F that isn't bonded to that Ga atom. On its way CCl₃ is held as a cation, with a Bader charge of +0.9. Once the gas had left, the ligand moved to another atom. A rearrangement probably hides the desorption's cost, so it may be far too low. It's on the prepared surface, which can rebuild to a lower form. In r²SCAN+rVV10 it is the leaving molecule's desorption (with any later settling of the surface), after the exchange, from the most strongly bound state that a separate search found, into which no path was calculated. Along the path alone it's 0.44 eV. Its own record lists a doubt. Its saddle is very loose, or another motion's.", "r²SCAN+rVV10": 0.66, "HSE06-D3(BJ)": 0.59, "rev-vdW-DF2": 0.45, "RPBE": 0.85, "ωB97M-V": 0.62}, {"member": "Ge", "note": "F* + GeCl₄ → Cl* + GeFCl₃. Ge goes to a terminal F that isn't bonded to that Ga atom. The Ge–F bond forms before the path's start. A rough scan in DFT found no higher saddle on the way into that adduct. In r²SCAN+rVV10 this path's own products lie 0.1 eV above the saddle. Once the gas had left, the ligand moved to another atom. It's on the prepared surface, which can rebuild to a lower form. In r²SCAN+rVV10 it is the leaving molecule's desorption (with any later settling of the surface), after the exchange, from the most strongly bound state that a separate search found, into which no path was calculated. Along the path alone it's 0.64 eV. Its own record lists a doubt.", "r²SCAN+rVV10": 1.12, "HSE06-D3(BJ)": 0.95, "rev-vdW-DF2": 0.75, "RPBE": 0.91, "ωB97M-V": 1.04}, {"member": "Si", "note": "F* + SiCl₄ → Cl* + SiFCl₃. Si goes to a terminal F that isn't bonded to that Ga atom. The Si–F bond forms before the path's start. A rough scan in DFT found no higher saddle on the way into that adduct. Once the gas had left, the ligand moved to another atom. A rearrangement probably hides the desorption's cost, so it may be far too low. It's on the prepared surface, which can rebuild to a lower form. In r²SCAN+rVV10 it is the leaving molecule's desorption (with any later settling of the surface), after the exchange, from the most strongly bound state that a separate search found, into which no path was calculated. Along the path alone it's 0.41 eV. Its own record lists a doubt.", "r²SCAN+rVV10": 0.78, "HSE06-D3(BJ)": 0.71, "rev-vdW-DF2": 0.52, "RPBE": 1.08, "ωB97M-V": 0.77}, {"member": "Sn", "note": "F* + SnCl₄ → Cl* + SnFCl₃. Sn goes to a bridging F of the same Ga atom. The Sn–F bond is already made at the path's start, and its forming may have a barrier. In r²SCAN+rVV10 this path's own products lie 0.8 eV above the saddle. No path was converged up to one of its minima, so a higher saddle may lie there. It's on the prepared surface, which can rebuild to a lower form. In r²SCAN+rVV10 it is the leaving molecule's desorption (with any later settling of the surface), after the exchange, from the most strongly bound state that a separate search found, into which no path was calculated. Along the path alone it's 1.53 eV. Its own record lists a doubt.", "r²SCAN+rVV10": 1.87, "HSE06-D3(BJ)": 1.68, "rev-vdW-DF2": 1.38, "RPBE": 0.92, "ωB97M-V": 1.77}, {"member": "Ti", "note": "F* + TiCl₄ → Cl* + TiFCl₃. Ti goes to a bridging F of the same Ga atom. The Ti–F bond is already made at the path's start, and its forming may have a barrier. In r²SCAN+rVV10 this path's own products lie 0.4 eV above the saddle. No path was converged up to one of its minima, so a higher saddle may lie there. It's on the prepared surface, which can rebuild to a lower form. In r²SCAN+rVV10 it is the leaving molecule's desorption (with any later settling of the surface), after the exchange, from the most strongly bound state that a separate search found, into which no path was calculated. Along the path alone it's 1.33 eV. Its own record lists a doubt.", "r²SCAN+rVV10": 1.5, "HSE06-D3(BJ)": 1.35, "rev-vdW-DF2": 1.0, "RPBE": 0.27, "ωB97M-V": 1.41}], "agreement": {"margin": 0.03, "all methods but RPBE": {"on_each_member's_sign": {"agree": 5, "disagree": 0}, "on_each_pair's_order": {"agree": 10, "disagree": 0}}, "all methods": {"on_each_member's_sign": {"agree": 5, "disagree": 0}, "on_each_pair's_order": {"agree": 4, "disagree": 5, "too_close_to_tell": 1}}, "HSE06-D3(BJ) against r²SCAN+rVV10": {"on_each_member's_sign": {"agree": 5, "disagree": 0}, "on_each_pair's_order": {"agree": 10, "disagree": 0}, "mean_difference": -0.13, "mean_absolute_difference_as_percent_of_the_mean_size": 11.0, "mean_absolute_difference_in_changes_between_members_as_percent_of_their_mean_size": 10.8}, "rev-vdW-DF2 against r²SCAN+rVV10": {"on_each_member's_sign": {"agree": 5, "disagree": 0}, "on_each_pair's_order": {"agree": 10, "disagree": 0}, "mean_difference": -0.366, "mean_absolute_difference_as_percent_of_the_mean_size": 30.9, "mean_absolute_difference_in_changes_between_members_as_percent_of_their_mean_size": 25.8}, "ωB97M-V against r²SCAN+rVV10": {"on_each_member's_sign": {"agree": 5, "disagree": 0}, "on_each_pair's_order": {"agree": 10, "disagree": 0}, "mean_difference": -0.064, "mean_absolute_difference_as_percent_of_the_mean_size": 5.4, "mean_absolute_difference_in_changes_between_members_as_percent_of_their_mean_size": 7.3}, "RPBE against r²SCAN+rVV10": {"on_each_member's_sign": {"agree": 5, "disagree": 0}, "on_each_pair's_order": {"agree": 4, "disagree": 5, "too_close_to_tell": 1}, "mean_difference": -0.38, "mean_absolute_difference_as_percent_of_the_mean_size": 48.6, "mean_absolute_difference_in_changes_between_members_as_percent_of_their_mean_size": 133.8}}}, {"quantity": "the saddle's energy from the gas, in eV", "methods_and_checks": ["A model of a step in thermal atomic layer etching. Materials and reagents are varied systematically, so this pair needn't be a known or workable etch. A star marks what is bound to the surface. Each gas is the one written molecule, though some would condense or form dimers, as those of Al and Ga do strongly. Plane-wave PAW DFT on slabs in the DFT code, with no zero-point terms. A learned potential proposed the structures, r²SCAN+rVV10 converged them, and any other method is a single point on those. This sort missed our check against the temperatures at which chlorosilanes begin to exchange Cl for F on fluoride powders, which tests only an order. Over 14 cases, the path's highest point over the free reagent in r²SCAN+rVV10 put 16 of 22 like pairs (73%) in the measured order, where the mark was 75% and chance gives 50%. No other reagent or sort of surface was tested. Si(CH₃)₄, which doesn't react, lay above SiCl₄ on 5 of the 5 fluorides that have both values, where the mark was 5 of 6. No single step's measured barrier was found. RPBE has no dispersion term, so can put a state that dispersion binds, as it does a large adsorbed molecule, far too high. The methods' agreement is therefore also counted without it. A search with twice the effort and another seed led DFT to a highest saddle or a product over 0.1 eV lower in 8 of 28 repeated cases (by up to 1.19 eV), and to another sort of outcome in 3. On bare oxides alone, it found a lower one in 4 of 7. "], "members": [{"member": "C", "note": "F* + CCl₄ → Cl* + CFCl₃. C goes to a terminal F that isn't bonded to that Ga atom. On its way CCl₃ is held as a cation, with a Bader charge of +0.9. Once the gas had left, the ligand moved to another atom. It's on the prepared surface, which can rebuild to a lower form. Its own record lists a doubt. Its saddle is very loose, or another motion's.", "r²SCAN+rVV10": -0.23, "HSE06-D3(BJ)": 0.0, "rev-vdW-DF2": -0.06, "RPBE": 0.85, "ωB97M-V": 0.01}, {"member": "Ge", "note": "F* + GeCl₄ → Cl* + GeFCl₃. Ge goes to a terminal F that isn't bonded to that Ga atom. The Ge–F bond forms before the path's start. A rough scan in DFT found no higher saddle on the way into that adduct. In r²SCAN+rVV10 this path's own products lie 0.1 eV above the saddle. Once the gas had left, the ligand moved to another atom. It's on the prepared surface, which can rebuild to a lower form. Its own record lists a doubt.", "r²SCAN+rVV10": -0.36, "HSE06-D3(BJ)": -0.3, "rev-vdW-DF2": -0.14, "RPBE": 0.91, "ωB97M-V": -0.28}, {"member": "Si", "note": "F* + SiCl₄ → Cl* + SiFCl₃. Si goes to a terminal F that isn't bonded to that Ga atom. The Si–F bond forms before the path's start. A rough scan in DFT found no higher saddle on the way into that adduct. Once the gas had left, the ligand moved to another atom. It's on the prepared surface, which can rebuild to a lower form. Its own record lists a doubt.", "r²SCAN+rVV10": -0.37, "HSE06-D3(BJ)": -0.31, "rev-vdW-DF2": -0.13, "RPBE": 1.08, "ωB97M-V": -0.33}, {"member": "Sn", "note": "F* + SnCl₄ → Cl* + SnFCl₃. Sn goes to a bridging F of the same Ga atom. The Sn–F bond is already made at the path's start, and its forming may have a barrier. In r²SCAN+rVV10 this path's own products lie 0.8 eV above the saddle. No path was converged up to one of its minima, so a higher saddle may lie there. It's on the prepared surface, which can rebuild to a lower form. Its own record lists a doubt.", "r²SCAN+rVV10": -0.83, "HSE06-D3(BJ)": -0.74, "rev-vdW-DF2": -0.44, "RPBE": 0.92, "ωB97M-V": -0.73}, {"member": "Ti", "note": "F* + TiCl₄ → Cl* + TiFCl₃. Ti goes to a bridging F of the same Ga atom. The Ti–F bond is already made at the path's start, and its forming may have a barrier. In r²SCAN+rVV10 this path's own products lie 0.4 eV above the saddle. No path was converged up to one of its minima, so a higher saddle may lie there. It's on the prepared surface, which can rebuild to a lower form. Its own record lists a doubt. Its saddle is very loose, or another motion's.", "r²SCAN+rVV10": -0.97, "HSE06-D3(BJ)": -1.06, "rev-vdW-DF2": -0.65, "RPBE": 0.27, "ωB97M-V": -0.9}], "agreement": {"margin": 0.03, "all methods but RPBE": {"on_each_member's_sign": {"agree": 4, "disagree": 0, "too_close_to_tell": 1}, "on_each_pair's_order": {"agree": 9, "disagree": 0, "too_close_to_tell": 1}}, "all methods": {"on_each_member's_sign": {"agree": 0, "disagree": 5}, "on_each_pair's_order": {"agree": 5, "disagree": 4, "too_close_to_tell": 1}}, "HSE06-D3(BJ) against r²SCAN+rVV10": {"on_each_member's_sign": {"agree": 4, "disagree": 0, "too_close_to_tell": 1}, "on_each_pair's_order": {"agree": 9, "disagree": 0, "too_close_to_tell": 1}, "mean_difference": 0.07, "mean_absolute_difference_as_percent_of_the_mean_size": 19.2, "mean_absolute_difference_in_changes_between_members_as_percent_of_their_mean_size": 34.4}, "rev-vdW-DF2 against r²SCAN+rVV10": {"on_each_member's_sign": {"agree": 5, "disagree": 0}, "on_each_pair's_order": {"agree": 9, "disagree": 0, "too_close_to_tell": 1}, "mean_difference": 0.268, "mean_absolute_difference_as_percent_of_the_mean_size": 48.6, "mean_absolute_difference_in_changes_between_members_as_percent_of_their_mean_size": 27.7}, "ωB97M-V against r²SCAN+rVV10": {"on_each_member's_sign": {"agree": 4, "disagree": 0, "too_close_to_tell": 1}, "on_each_pair's_order": {"agree": 9, "disagree": 0, "too_close_to_tell": 1}, "mean_difference": 0.106, "mean_absolute_difference_as_percent_of_the_mean_size": 19.2, "mean_absolute_difference_in_changes_between_members_as_percent_of_their_mean_size": 22.1}, "RPBE against r²SCAN+rVV10": {"on_each_member's_sign": {"agree": 0, "disagree": 5}, "on_each_pair's_order": {"agree": 5, "disagree": 3, "too_close_to_tell": 2}, "mean_difference": 1.36, "mean_absolute_difference_as_percent_of_the_mean_size": 246.0, "mean_absolute_difference_in_changes_between_members_as_percent_of_their_mean_size": 79.5}}}, {"quantity": "the adsorption energy, in eV", "methods_and_checks": ["A model of a step in thermal atomic layer etching. Materials and reagents are varied systematically, so this pair needn't be a known or workable etch. A star marks what is bound to the surface. Each gas is the one written molecule, though some would condense or form dimers, as those of Al and Ga do strongly. Plane-wave PAW DFT on slabs in the DFT code, with no zero-point terms. A learned potential proposed the structures, r²SCAN+rVV10 converged them, and any other method is a single point on those. This sort missed our check against the temperatures at which chlorosilanes begin to exchange Cl for F on fluoride powders, which tests only an order. Over 14 cases, the path's highest point over the free reagent in r²SCAN+rVV10 put 16 of 22 like pairs (73%) in the measured order, where the mark was 75% and chance gives 50%. No other reagent or sort of surface was tested. Si(CH₃)₄, which doesn't react, lay above SiCl₄ on 5 of the 5 fluorides that have both values, where the mark was 5 of 6. No single step's measured barrier was found. RPBE has no dispersion term, so can put a state that dispersion binds, as it does a large adsorbed molecule, far too high. The methods' agreement is therefore also counted without it. A search with twice the effort and another seed led DFT to a highest saddle or a product over 0.1 eV lower in 8 of 28 repeated cases (by up to 1.19 eV), and to another sort of outcome in 3. On bare oxides alone, it found a lower one in 4 of 7. "], "members": [{"member": "C", "note": "F* + CCl₄ → Cl* + CFCl₃. Once the gas had left, the ligand moved to another atom. It's on the prepared surface, which can rebuild to a lower form. Its own record lists a doubt.", "r²SCAN+rVV10": -0.68, "HSE06-D3(BJ)": -0.58, "rev-vdW-DF2": -0.47, "RPBE": 0.55, "ωB97M-V": -0.61}, {"member": "Ge", "note": "F* + GeCl₄ → Cl* + GeFCl₃. The gas is bound as an adduct, by its Ge to the surface's F. Once the gas had left, the ligand moved to another atom. It's on the prepared surface, which can rebuild to a lower form. Its own record lists a doubt.", "r²SCAN+rVV10": -0.89, "HSE06-D3(BJ)": -0.79, "rev-vdW-DF2": -0.61, "RPBE": 0.56, "ωB97M-V": -0.81}, {"member": "Si", "note": "F* + SiCl₄ → Cl* + SiFCl₃. The gas is bound as an adduct, by its Si to the surface's F. Once the gas had left, the ligand moved to another atom. It's on the prepared surface, which can rebuild to a lower form. Its own record lists a doubt.", "r²SCAN+rVV10": -0.78, "HSE06-D3(BJ)": -0.72, "rev-vdW-DF2": -0.51, "RPBE": 0.68, "ωB97M-V": -0.73}, {"member": "Sn", "note": "F* + SnCl₄ → Cl* + SnFCl₃. The gas is bound as an adduct, by its Sn to the surface's F. It's on the prepared surface, which can rebuild to a lower form. Its own record lists a doubt.", "r²SCAN+rVV10": -1.45, "HSE06-D3(BJ)": -1.33, "rev-vdW-DF2": -1.07, "RPBE": 0.14, "ωB97M-V": -1.34}, {"member": "Ti", "note": "F* + TiCl₄ → Cl* + TiFCl₃. The gas is bound as an adduct, by its Ti to the surface's F. It's on the prepared surface, which can rebuild to a lower form. Its own record lists a doubt.", "r²SCAN+rVV10": -1.5, "HSE06-D3(BJ)": -1.46, "rev-vdW-DF2": -1.14, "RPBE": 0.06, "ωB97M-V": -1.44}], "agreement": {"margin": 0.03, "all methods but RPBE": {"on_each_member's_sign": {"agree": 5, "disagree": 0}, "on_each_pair's_order": {"agree": 10, "disagree": 0}}, "all methods": {"on_each_member's_sign": {"agree": 0, "disagree": 5}, "on_each_pair's_order": {"agree": 8, "disagree": 1, "too_close_to_tell": 1}}, "HSE06-D3(BJ) against r²SCAN+rVV10": {"on_each_member's_sign": {"agree": 5, "disagree": 0}, "on_each_pair's_order": {"agree": 10, "disagree": 0}, "mean_difference": 0.084, "mean_absolute_difference_as_percent_of_the_mean_size": 7.9, "mean_absolute_difference_in_changes_between_members_as_percent_of_their_mean_size": 8.7}, "rev-vdW-DF2 against r²SCAN+rVV10": {"on_each_member's_sign": {"agree": 5, "disagree": 0}, "on_each_pair's_order": {"agree": 10, "disagree": 0}, "mean_difference": 0.3, "mean_absolute_difference_as_percent_of_the_mean_size": 28.3, "mean_absolute_difference_in_changes_between_members_as_percent_of_their_mean_size": 18.6}, "ωB97M-V against r²SCAN+rVV10": {"on_each_member's_sign": {"agree": 5, "disagree": 0}, "on_each_pair's_order": {"agree": 10, "disagree": 0}, "mean_difference": 0.074, "mean_absolute_difference_as_percent_of_the_mean_size": 7.0, "mean_absolute_difference_in_changes_between_members_as_percent_of_their_mean_size": 6.1}, "RPBE against r²SCAN+rVV10": {"on_each_member's_sign": {"agree": 0, "disagree": 5}, "on_each_pair's_order": {"agree": 8, "disagree": 1, "too_close_to_tell": 1}, "mean_difference": 1.46, "mean_absolute_difference_as_percent_of_the_mean_size": 137.5, "mean_absolute_difference_in_changes_between_members_as_percent_of_their_mean_size": 35.9}}}, {"quantity": "the reaction energy, in eV", "methods_and_checks": ["A model of a step in thermal atomic layer etching. Materials and reagents are varied systematically, so this pair needn't be a known or workable etch. A star marks what is bound to the surface. Each gas is the one written molecule, though some would condense or form dimers, as those of Al and Ga do strongly. Plane-wave PAW DFT on slabs in the DFT code, with no zero-point terms. A learned potential proposed the structures, r²SCAN+rVV10 converged them, and any other method is a single point on those. This sort missed our check against the temperatures at which chlorosilanes begin to exchange Cl for F on fluoride powders, which tests only an order. Over 14 cases, the path's highest point over the free reagent in r²SCAN+rVV10 put 16 of 22 like pairs (73%) in the measured order, where the mark was 75% and chance gives 50%. No other reagent or sort of surface was tested. Si(CH₃)₄, which doesn't react, lay above SiCl₄ on 5 of the 5 fluorides that have both values, where the mark was 5 of 6. No single step's measured barrier was found. RPBE has no dispersion term, so can put a state that dispersion binds, as it does a large adsorbed molecule, far too high. The methods' agreement is therefore also counted without it. A search with twice the effort and another seed led DFT to a highest saddle or a product over 0.1 eV lower in 8 of 28 repeated cases (by up to 1.19 eV), and to another sort of outcome in 3. On bare oxides alone, it found a lower one in 4 of 7. "], "members": [{"member": "C", "note": "F* + CCl₄ → Cl* + CFCl₃. It's on the prepared surface, which can rebuild to a lower form. The surface after is in the lowest form that was found with the ligand on that atom, and not the path's own. Its own record lists a doubt.", "r²SCAN+rVV10": -0.65, "rev-vdW-DF2": -0.55, "RPBE": -0.44, "HSE06-D3(BJ)": -0.71, "ωB97M-V": -0.6}, {"member": "Ge", "note": "F* + GeCl₄ → Cl* + GeFCl₃. It's on the prepared surface, which can rebuild to a lower form. The surface after is in the lowest form that was found with the ligand on that atom, and not the path's own. Its own record lists a doubt.", "r²SCAN+rVV10": -0.31, "rev-vdW-DF2": -0.27, "RPBE": -0.12, "HSE06-D3(BJ)": -0.36, "ωB97M-V": -0.29}, {"member": "Si", "note": "F* + SiCl₄ → Cl* + SiFCl₃. It's on the prepared surface, which can rebuild to a lower form. The surface after is in the lowest form that was found with the ligand on that atom, and not the path's own. Its own record lists a doubt.", "r²SCAN+rVV10": -0.93, "rev-vdW-DF2": -0.86, "RPBE": -0.68, "HSE06-D3(BJ)": -0.97, "ωB97M-V": -0.91}, {"member": "Sn", "note": "F* + SnCl₄ → Cl* + SnFCl₃. It's on the prepared surface, which can rebuild to a lower form. Its own record lists a doubt.", "r²SCAN+rVV10": -0.06, "HSE06-D3(BJ)": -0.1, "rev-vdW-DF2": -0.05, "RPBE": 0.08, "ωB97M-V": -0.03}, {"member": "Ti", "note": "F* + TiCl₄ → Cl* + TiFCl₃. It's on the prepared surface, which can rebuild to a lower form. Its own record lists a doubt.", "r²SCAN+rVV10": -0.6, "HSE06-D3(BJ)": -0.67, "rev-vdW-DF2": -0.59, "RPBE": -0.47, "ωB97M-V": -0.63}], "agreement": {"margin": 0.03, "all methods but RPBE": {"on_each_member's_sign": {"agree": 4, "disagree": 0, "too_close_to_tell": 1}, "on_each_pair's_order": {"agree": 9, "disagree": 1}}, "all methods": {"on_each_member's_sign": {"agree": 4, "disagree": 1}, "on_each_pair's_order": {"agree": 9, "disagree": 1}}, "rev-vdW-DF2 against r²SCAN+rVV10": {"on_each_member's_sign": {"agree": 5, "disagree": 0}, "on_each_pair's_order": {"agree": 9, "disagree": 1}, "mean_difference": 0.046, "mean_absolute_difference_as_percent_of_the_mean_size": 9.0, "mean_absolute_difference_in_changes_between_members_as_percent_of_their_mean_size": 11.5}, "HSE06-D3(BJ) against r²SCAN+rVV10": {"on_each_member's_sign": {"agree": 5, "disagree": 0}, "on_each_pair's_order": {"agree": 10, "disagree": 0}, "mean_difference": -0.052, "mean_absolute_difference_as_percent_of_the_mean_size": 10.2, "mean_absolute_difference_in_changes_between_members_as_percent_of_their_mean_size": 3.8}, "ωB97M-V against r²SCAN+rVV10": {"on_each_member's_sign": {"agree": 4, "disagree": 0, "too_close_to_tell": 1}, "on_each_pair's_order": {"agree": 9, "disagree": 0, "too_close_to_tell": 1}, "mean_difference": 0.018, "mean_absolute_difference_as_percent_of_the_mean_size": 5.9, "mean_absolute_difference_in_changes_between_members_as_percent_of_their_mean_size": 8.2}, "RPBE against r²SCAN+rVV10": {"on_each_member's_sign": {"agree": 4, "disagree": 1}, "on_each_pair's_order": {"agree": 9, "disagree": 0, "too_close_to_tell": 1}, "mean_difference": 0.184, "mean_absolute_difference_as_percent_of_the_mean_size": 36.1, "mean_absolute_difference_in_changes_between_members_as_percent_of_their_mean_size": 14.9}}}]}